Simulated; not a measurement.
{"formula": "YCu2InO4", "space_group": "P-3m1", "property": "band gap under pressure", "method": {"name": "r²SCAN, from cells of slightly less and more volume with the shape and atoms relaxed, at 0 K", "program": "dft", "known_error": "In our tests of r²SCAN on nine mostly stiff crystals without moments, the gap's dE/d ln V was on average 1.0 eV from the measured one and its dE/dP 7 meV per GPa, though a soft crystal's error per GPa can be many times that."}, "notes": ["The remaining notes are on the crystal's structure and ground state.", "r²SCAN binds monovalent Cu in oxides too weakly against divalent Cu and the metal, by about 0.1 eV for each Cu atom in our test against measurement. So it makes Cu₂O unstable against CuO and Cu, though the real one is stable.", "r²SCAN puts Cu's and Ag's filled d levels too high, so such a compound's gap is typically 0.8 to 1.5 eV too narrow, and can close."], "values": {"gap_slope_with_pressure_meV_per_GPa": 35.4, "gap_slope_with_log_volume_eV": -4.48, "least_direct_gap_slope_with_log_volume_eV": -5.4, "hydrostatic_bulk_modulus_GPa": 127}, "structure": {"cell": {"a": 3.428, "c": 11.42}, "sites": [["Y", "1a", 0, 0, 0], ["Cu", "2d", "1/3", "2/3", 0.2528], ["In", "1b", 0, 0, 0.5], ["O", "2d", "1/3", "2/3", 0.0942], ["O", "2d", "1/3", "2/3", 0.4124]], "relaxed_in": "r²SCAN", "starting_structure": "a calculated one from the Open Quantum Materials Database"}, "ground_state": {"method": "r²SCAN", "program": "dft", "energy_above_hull_meV_per_atom": 40, "band_gap_eV": 0.91, "magnetic_order": "none"}, "notes_on_the_results": {"notes": ["With 2% less and more volume (steps of 0.02 in ln V), and the shape and atoms relaxed, the pressure changes by +2.64 and −2.43 GPa, which is a bulk modulus of 127 GPa. Each 1% of volume changes a by 0.44% and c by 0.12%.", "The r²SCAN gap changes by +90 meV when squeezed and by −89 meV when stretched, so dE/d ln V is −4.48 eV and dE/dP is 35.4 meV per GPa.", "The least direct gap changes by +108 meV when squeezed and by −108 meV when stretched, so its dE/d ln V is −5.40 eV and its dE/dP is 42.7 meV per GPa."]}, "run_times": {"this_property": ["r²SCAN relaxation in a fixed cell, 5 runs (8 atoms, 450 k-points): from 8 s (2 steps) to 9 s (3 steps) on 16 vCPUs (AMD EPYC), summing to 41 s.", "r²SCAN single point with band energies, 3 runs (8 atoms, 225 k-points, bands at 51 k-points): 8 to 10 s each on 4 vCPUs (AMD EPYC), summing to 27 s.", "Together these used 13 vCPU-minutes."]}}